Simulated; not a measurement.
{"property": "adsorption energy", "adsorbate": "RuCp2", "adsorbate_name": "bis(cyclopentadienyl)ruthenium", "adsorbate_formula": "C10H10Ru", "surface": "bare CoSi₂(111), ending in a Si–Co–Si trilayer", "series": ["Adsorption of the compounds MCp2 on bare CoSi₂(111), ending in a Si–Co–Si trilayer, changing the central atom M", "Adsorption of RuCp2 on bare silicides and aluminides, changing the compound"], "definition": "The energy of the slab with one adsorbate, less those of the relaxed clean slab and the free adsorbate, so that a negative one means binding. It has no zero-point, thermal or spin–orbit term.", "method": "Plane-wave PAW DFT, with a dipole correction and Gaussian smearing of 0.2 eV, extrapolated to none. r²SCAN+rVV10 relaxed the slabs at a cutoff of 570 eV with a shifted 3×3 mesh. rev-vdW-DF2 and vdW-DF2 each relaxed the lowest structure and its references again, with no search of its own (so a looser form may be lower in it) and with the slab scaled to its own lattice, at 510 eV (570 for vdW-DF2). The free adsorbate is in a box, at Γ with 0.01 eV of smearing, relaxed from a conformer that the learned potential OrbMol chose. The DFT code's cutoffs are the middle of a smooth edge, and its single points have its search for lower electronic states. The slab's runs have no spin, and that with the adsorbate was tested for a magnetic state.", "slab": "The slab was cut from the bulk crystal, with 3 Si–Co–Si trilayers. The lowest is held at the bulk's places. Its cell has 54 Si and 27 Co, and one adsorbate on one side, which is 0.91 per nm².", "search": "The learned potential PET-MAD with D3 and another learned potential proposed poses from 240 starts and 48 further moves. DFT took a few steps in 14 trials, and went on to relax 3. The search was for the whole molecule, and didn't look for its reactions, whose products may lie much lower. A further search with PET-MAD, from 80 more starts, let the molecule's ligands slip on its metal, and DFT's trials include its best whole poses. Starts were put in contact, so a barrier may lie between the gas and a structure here.", "known_errors": "This sort of face wasn't checked against measurements. On others r²SCAN+rVV10 mostly bound small adsorbates too strongly, with mean errors of 23% for atoms, radicals and CO on bare metals, 31% for other molecules there and 41% on bare conducting compounds. Against the RPA on its own structures, on Cu, Ru, Mo and TiN, r²SCAN+rVV10 bound molecules more strongly by 0.42 eV on average (44%, in 38 cases), and atoms and radicals by 0.45 eV (12%, in 17). rev-vdW-DF2 did so by 21% and 13%. In 70 random cases, two searches that were at least as thorough as this one differed by over 0.05 eV in five (by up to 1.2 eV, or about 50%), and in a sixth only one of them found a minimum with the molecule whole. So a lower structure is missed in a few per cent or more. In 25 cases, 1.3 to 2 times the area moved the energy by 0.02 eV on average (1%), and 0.19 at most. On ten metallic faces two more held layers moved CO's and O's energies by 0.06 eV on average (2%), and by 0.13 at most.", "adsorption_energy_eV": {"r²SCAN+rVV10": -0.64, "rev-vdW-DF2": -0.58, "vdW-DF2": -0.53}, "agreement": "The 3 functionals agree on the sign. They span 0.11 eV, or 17% of r²SCAN+rVV10's value.", "log10_of_the_desorption_rate_per_s": {"about": "Only an estimate, which takes the binding energy for the barrier. Its prefactor of 1e16 per second is assumed, and could be off by two or three powers of ten. Each 0.1 eV of error in the energy is about another, and r²SCAN+rVV10 mostly binds too strongly, so the true rate is probably higher, and may lie outside the range. A reaction may come first.", "150 °C": {"r²SCAN+rVV10": 8, "range_over_the_functionals": [8, 10]}, "300 °C": {"r²SCAN+rVV10": 10, "range_over_the_functionals": [10, 11]}}, "in_r²SCAN+rVV10": {"geometry": {"about": "A bond here is a distance within 0.4 Å of the sum of two covalent radii, or 0.3 Å with H.", "binding": "No atom of it is within bonding distance of the surface, and it has no ordinary hydrogen bond.", "pair_that_comes_nearest_to_a_bond_ang": {"adsorbate Ru to surface Si": 4.08}, "height_of_its_lowest_C_over_the_outermost_Si_ang": 3.06, "its_most_changed_bonds_free_and_adsorbed_ang": {"Ru–C": [[2.177, 2.199], [2.178, 2.199], [2.177, 2.192], [2.177, 2.192]]}, "largest_move_in_the_slab_but_for_H_ang": {"Si": 0.03}, "shortest_distance_to_its_periodic_images_ang": 5.9}, "parts_of_the_energy_eV": {"straining_the_slab": 0.0, "straining_the_adsorbate": 0.04, "between_its_periodic_images_without_the_slab": -0.01, "joining_the_two_in_those_shapes": -0.67}, "rVV10's_term_within_the_whole_eV": -0.47, "bader_charges_e": {"net_on_the_adsorbate's_atoms": 0.09}, "dipole_of_the_free_adsorbate_debye": 0.0, "work_function_clean_and_covered_eV": [5.33, 4.49], "other_relaxed_structures": [{"binding": "No atom of it is within bonding distance of the surface, and it has no ordinary hydrogen bond.", "energy_from_the_same_zero_eV": -0.57}], "structure": {"about": "In Å, from the slab's nearest atom, with z along the outward normal.", "cell_ang": [[11.259, 0.0, 0.0], [-5.629, 9.75, 0.0], [0.0, 0.0, 29.0]], "adsorbate": ["Ru -3.54 0.11 4.11", "C -5.36 1.07 4.80", "C -5.29 1.22 3.39", "C -4.11 1.98 3.09", "C -3.45 2.29 4.32", "C -4.23 1.73 5.38", "H -6.14 0.56 5.34", "H -5.99 0.85 2.66", "H -3.77 2.26 2.11", "H -2.54 2.85 4.42", "H -4.00 1.79 6.43", "C -3.36 -1.96 3.41", "C -3.49 -1.94 4.83", "C -2.38 -1.22 5.37", "C -1.56 -0.80 4.28", "C -2.16 -1.26 3.07", "H -4.04 -2.43 2.71", "H -4.29 -2.39 5.40", "H -2.19 -1.03 6.41", "H -0.64 -0.24 4.35", "H -1.78 -1.10 2.08"], "nearest_atoms_of_the_slab": ["Si 0.00 0.00 0.00", "Si -5.65 3.25 0.00", "Si -1.88 3.25 0.00", "Si -1.89 -3.26 0.00", "Si -3.77 -0.01 0.04", "Si -7.51 -0.01 0.01", "Si -5.64 -3.25 0.01", "Co -5.63 1.08 -0.64", "Co -3.76 -2.17 -0.64", "Co -0.01 -2.17 -0.65", "Co -3.76 4.33 -0.65", "Co -1.89 1.08 -0.64", "Si -1.88 -1.09 -1.43", "Si -3.76 2.16 -1.43"]}}, "as_the_other_functionals_relaxed_it": {"rev-vdW-DF2": {"lattice_longer_by_percent": 0.8, "distance_from_its_Ru_to_Si_ang": 4.09}, "vdW-DF2": {"lattice_longer_by_percent": 3.1, "distance_from_its_H_to_Si_ang": 3.17}}, "orbital_levels_from_the_vacuum_eV": {"about": "An empty level within 1.2 eV of the vacuum is left out.", "r²SCAN+rVV10": {"free_adsorbate": {"highest_filled": -4.82}}}, "runs_below": "They are those on the slab with its adsorbate, and any that ran out of memory. The references' had like inputs, and are left out with their warnings. The first steps were stopped after six on purpose, which the DFT code can call a failure.", "run_times": ["relaxations with a learned potential, and not DFT (102 atoms): 36 s on one shared H100.", "search for poses with the learned potential PET-MAD-S 1.6.0 and D3, 2 runs (102 atoms): 1,536 to 1,729 s each on 16 vCPUs (AMD EPYC).", "r²SCAN+rVV10 first steps from several poses in the DFT code, 4 runs (102 atoms): 1,552 to 2,439 s each on 8 vCPUs (AMD EPYC, Intel Xeon).", "r²SCAN+rVV10 relaxation, 3 runs (102 atoms): 402 to 2,630 s each on 8 vCPUs (Intel Xeon).", "r²SCAN+rVV10 single point (102 atoms): 1,150 s on 16 vCPUs (Intel Xeon).", "r²SCAN+rVV10 single point (102 atoms): 506 s on 8 vCPUs (Intel Xeon).", "rev-vdW-DF2 relaxation (102 atoms): 1,664 s on 8 vCPUs (Intel Xeon).", "rev-vdW-DF2 single point (102 atoms): 291 s on 8 vCPUs (Intel Xeon).", "vdW-DF2 relaxation (102 atoms): 1,260 s on 8 vCPUs (Intel Xeon).", "vdW-DF2 single point (102 atoms): 282 s on 8 vCPUs (Intel Xeon)."]}